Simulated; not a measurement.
{"material": "amorphous Ca₀.₈Zr₀.₂O₁.₂ on GaN", "family": "amorphous insulators on GaN and silicon carbide", "design": {"channel": "GaN", "host": "Ca", "guest": "Zr", "share": 0.2, "nitrogen": 0}, "what": "one cell of amorphous Ca₀.₈Zr₀.₂O₁.₂", "formula": "Ca40Zr10O60", "method": "Quenched from the melt with the learned potential PET-MAD, which also gave the vibrations, and relaxed with its cell in r²SCAN (our DFT code). The gap with vibrations is from one snapshot, so its difference from the gap at rest is noisy. A gap is at Γ. It passes over one filled level for every 20 anions, and up to as many empty ones that are spread over fewer than ten atoms. The optical permittivity is from r²SCAN in VASP.", "check_against_measurements": {"summary": "Barriers for holes were compared with 18 photoemission values from three groups, mostly of simple oxides on GaN. A change of insulator within one group's values was 0.63 eV off, against 1.03 eV for predicting no change, but among the metal oxides alone it was hardly better than predicting no change. Barriers for electrons failed the same check (1.6 eV off, no better than no change), and oxynitrides, the interface's own dipole and the other properties are unchecked.", "properties": {"barrier for holes": {"bar": "missed, with an error in a change of 0.63 eV, where 0.5 was allowed and predicting no change gives 1.03", "least_change_taken_as_resolved": "0.65 eV"}}, "failed": {"barrier for electrons": "an error in a change of 1.63 eV, against a bar of 0.50 and 1.60 for predicting no change"}}, "known_limit": "Against 12 measured cases on GaN and SiC, ten of this method's conduction edges were within about 0.8 eV, as often high as low. MgO's was about 3 eV too low, and that of an oxide of Al and Ti 1.5 eV too high. So a change in the barrier for electrons between insulators was no better than predicting none.", "caveats": ["By our own rule, a cell is partly crystallised if its cations' strongest Bragg peak is over half a perfect crystal's. Glassy ones have 0.15 to 0.4 of it, and some lie between.", "The hybrid's gaps of these glasses can miss those of real films by about 2 eV either way. Silica's is 9.9 eV against a measured 8.9 (Afanas'ev and Stesmans, 2000), and MgO's barriers on GaN are 2.3 eV for holes and 0.1 for electrons, against a measured 1.2 and 2.8 (Supardan and colleagues, 2019)."], "quench_ps": 13.8, "partly_crystallised": false, "density_g_cm3": 3.38, "optical_permittivity_zz": 3.411, "gap_ev": {"r2scan": 3.494, "hse06": 4.456, "dielectric_dependent_pbe0": 5.557, "dielectric_dependent_pbe0_with_vibrations": 5.309}, "cations": {"Ca": {"anions_around": 5.55, "median_bond_angstrom": 2.363}, "Zr": {"anions_around": 5.3, "median_bond_angstrom": 2.075}}, "largest_force_left_ev_angstrom": 0.055, "structure_from_learned_potential": {"lattice_angstrom": [[11.944, 0.0, 0.0], [0.0, 11.944, 0.0], [0.0, 0.0, 11.944]], "sites_fractional": [["Ca", 0.5601, 0.5104, 0.0327], ["O", 0.131, 0.895, 0.5434], ["O", 0.2234, 0.3233, 0.0703], ["Ca", 0.0437, 0.313, 0.0999], ["O", 0.9976, 0.2046, 0.9468], ["Ca", 0.458, 0.8797, 0.6641], ["O", 0.6207, 0.2744, 0.5111], ["O", 0.6977, 0.9418, 0.0937], ["Ca", 0.7377, 0.1373, 0.4585], ["O", 0.6223, 0.7154, 0.392], ["Zr", 0.5352, 0.9074, 0.1362], ["O", 0.6557, 0.4484, 0.1946], ["Zr", 0.3733, 0.0065, 0.9254], ["Ca", 0.5478, 0.5986, 0.2653], ["O", 0.8696, 0.8669, 0.6327], ["Ca", 0.5416, 0.5071, 0.7844], ["Zr", 0.5862, 0.8834, 0.4257], ["Ca", 0.5109, 0.6402, 0.5377], ["Zr", 0.0426, 0.6074, 0.0319], ["O", 0.4277, 0.2331, 0.2504], ["Ca", 0.7522, 0.7622, 0.036], ["O", 0.4971, 0.9544, 0.2943], ["O", 0.052, 0.5203, 0.5656], ["Ca", 0.6968, 0.6993, 0.7152], ["O", 0.3969, 0.5698, 0.1685], ["Ca", 0.5059, 0.7489, 0.9052], ["O", 0.9135, 0.6872, 0.9601], ["Ca", 0.0071, 0.3034, 0.6476], ["O", 0.0745, 0.1264, 0.6866], ["Ca", 0.8112, 0.5368, 0.8745], ["O", 0.5076, 0.0622, 0.0237], ["O", 0.9505, 0.3736, 0.2686], ["Ca", 0.309, 0.6548, 0.7616], ["Ca", 0.8334, 0.497, 0.5901], ["Ca", 0.8403, 0.5068, 0.1822], ["O", 0.5764, 0.7467, 0.1188], ["Ca", 0.0059, 0.5305, 0.3805], ["Ca", 0.3102, 0.6877, 0.0621], ["O", 0.5315, 0.3157, 0.7226], ["O", 0.4946, 0.704, 0.7224], ["O", 0.4152, 0.8145, 0.4807], ["Zr", 0.72, 0.9519, 0.6714], ["Ca", 0.9717, 0.0061, 0.5727], ["O", 0.4054, 0.8632, 0.0356], ["O", 0.18, 0.8734, 0.3134], ["Ca", 0.5882, 0.2604, 0.1648], ["Ca", 0.7009, 0.3876, 0.3745], ["O", 0.823, 0.7036, 0.203], ["O", 0.6686, 0.4065, 0.9105], ["O", 0.3883, 0.5085, 0.632], ["Ca", 0.8393, 0.3104, 0.9303], ["Ca", 0.2829, 0.1654, 0.1504], ["O", 0.1664, 0.3674, 0.7494], ["Ca", 0.2961, 0.4226, 0.9288], ["O", 0.8103, 0.5496, 0.3936], ["O", 0.3611, 0.1457, 0.8294], ["Ca", 0.8103, 0.0172, 0.2267], ["O", 0.0956, 0.1752, 0.2362], ["O", 0.129, 0.7529, 0.0694], ["O", 0.6359, 0.8282, 0.5892], ["O", 0.1628, 0.5564, 0.9296], ["Ca", 0.3543, 0.3985, 0.1917], ["Ca", 0.2276, 0.4225, 0.5795], ["O", 0.9928, 0.9509, 0.1874], ["Zr", 0.4987, 0.3837, 0.5589], ["O", 0.032, 0.943, 0.8507], ["Zr", 0.9802, 0.2559, 0.3767], ["O", 0.1071, 0.2945, 0.4748], ["Ca", 0.9298, 0.7955, 0.8067], ["Ca", 0.1673, 0.1977, 0.8579], ["O", 0.2501, 0.0664, 0.3824], ["Zr", 0.7965, 0.7216, 0.3607], ["Zr", 0.0895, 0.0232, 0.3025], ["O", 0.6448, 0.5188, 0.6271], ["O", 0.7388, 0.1709, 0.8638], ["Ca", 0.0564, 0.5365, 0.7614], ["O", 0.9296, 0.4608, 0.0174], ["Ca", 0.9244, 0.0898, 0.8205], ["Ca", 0.1745, 0.9095, 0.7323], ["O", 0.5688, 0.0036, 0.7587], ["Ca", 0.446, 0.1358, 0.3998], ["O", 0.3708, 0.2696, 0.5374], ["Ca", 0.0912, 0.9306, 0.0213], ["O", 0.747, 0.9009, 0.3666], ["O", 0.0395, 0.5796, 0.1987], ["O", 0.7324, 0.1866, 0.276], ["O", 0.9598, 0.7241, 0.4036], ["Ca", 0.0156, 0.7249, 0.5806], ["O", 0.5194, 0.4781, 0.4195], ["O", 0.8717, 0.3824, 0.7486], ["Ca", 0.2161, 0.1558, 0.5541], ["O", 0.8663, 0.3018, 0.4919], ["O", 0.3414, 0.8756, 0.8179], ["O", 0.8073, 0.0949, 0.6373], ["O", 0.8785, 0.6307, 0.7144], ["Ca", 0.0427, 0.7663, 0.2389], ["O", 0.1309, 0.7192, 0.7292], ["O", 0.9588, 0.0783, 0.3972], ["Ca", 0.5449, 0.2547, 0.9005], ["O", 0.4613, 0.3517, 0.0326], ["O", 0.4062, 0.5877, 0.9139], ["Ca", 0.4633, 0.1392, 0.669], ["O", 0.7526, 0.8803, 0.8254], ["O", 0.3329, 0.0099, 0.5872], ["O", 0.2362, 0.0501, 0.0061], ["Ca", 0.667, 0.0176, 0.9228], ["O", 0.5851, 0.031, 0.5138], ["Zr", 0.2732, 0.9089, 0.4553], ["Ca", 0.7207, 0.2733, 0.6958], ["O", 0.6622, 0.6473, 0.9002]]}, "structure_after_r2scan": {"lattice_angstrom": [[11.798, 0.337, -0.256], [0.337, 11.906, -0.125], [-0.256, -0.125, 12.171]], "sites_fractional": [["Ca", 0.5519, 0.5068, 0.0297], ["O", 0.1435, 0.8797, 0.5583], ["O", 0.2204, 0.3167, 0.0366], ["Ca", 0.0537, 0.2907, 0.1003], ["O", 0.994, 0.1988, 0.9455], ["Ca", 0.4697, 0.8798, 0.6654], ["O", 0.5708, 0.2712, 0.4512], ["O", 0.7029, 0.9428, 0.0992], ["Ca", 0.7114, 0.1476, 0.4663], ["O", 0.6291, 0.714, 0.3924], ["Zr", 0.5388, 0.9175, 0.138], ["O", 0.6472, 0.454, 0.2054], ["Zr", 0.3941, 0.0023, 0.9003], ["Ca", 0.5254, 0.6146, 0.2612], ["O", 0.8918, 0.8723, 0.6283], ["Ca", 0.5392, 0.506, 0.7681], ["Zr", 0.5913, 0.8826, 0.4293], ["Ca", 0.5237, 0.6434, 0.5345], ["Zr", 0.038, 0.5993, 0.0516], ["O", 0.4087, 0.2467, 0.2389], ["Ca", 0.754, 0.7558, 0.0557], ["O", 0.5127, 0.9709, 0.2981], ["O", 0.0438, 0.5279, 0.576], ["Ca", 0.6981, 0.7197, 0.7451], ["O", 0.3937, 0.5738, 0.1377], ["Ca", 0.493, 0.742, 0.9031], ["O", 0.9095, 0.6799, 0.9657], ["Ca", 0.9992, 0.2967, 0.6566], ["O", 0.0735, 0.1163, 0.6911], ["Ca", 0.8102, 0.5371, 0.8846], ["O", 0.5045, 0.0674, 0.0291], ["O", 0.9616, 0.3566, 0.2701], ["Ca", 0.3125, 0.6658, 0.737], ["Ca", 0.8388, 0.5051, 0.5947], ["Ca", 0.8359, 0.4894, 0.195], ["O", 0.5817, 0.7558, 0.1428], ["Ca", 0.0177, 0.5168, 0.3856], ["Ca", 0.2889, 0.6844, 0.0294], ["O", 0.5293, 0.3131, 0.7018], ["O", 0.5084, 0.696, 0.7171], ["O", 0.4279, 0.8205, 0.4818], ["Zr", 0.7422, 0.9494, 0.6546], ["Ca", 0.9835, 0.0068, 0.5577], ["O", 0.4154, 0.8712, 0.0242], ["O", 0.1964, 0.8748, 0.3212], ["Ca", 0.5791, 0.2751, 0.1844], ["Ca", 0.6765, 0.4221, 0.3987], ["O", 0.8372, 0.6866, 0.2078], ["O", 0.6601, 0.4112, 0.8949], ["O", 0.3753, 0.5138, 0.6226], ["Ca", 0.8377, 0.3095, 0.9306], ["Ca", 0.3247, 0.1651, 0.0905], ["O", 0.1618, 0.3678, 0.7509], ["Ca", 0.2913, 0.4167, 0.9053], ["O", 0.8214, 0.5461, 0.3978], ["O", 0.3703, 0.1706, 0.84], ["Ca", 0.8228, 0.0061, 0.2435], ["O", 0.1531, 0.1173, 0.1644], ["O", 0.1173, 0.7509, 0.0764], ["O", 0.6516, 0.8184, 0.5915], ["O", 0.1554, 0.5504, 0.9479], ["Ca", 0.3313, 0.4095, 0.1687], ["Ca", 0.2112, 0.4218, 0.5861], ["O", 0.9962, 0.9435, 0.198], ["Zr", 0.4788, 0.3869, 0.5454], ["O", 0.0239, 0.9401, 0.8672], ["Zr", 0.9313, 0.2553, 0.3872], ["O", 0.0734, 0.296, 0.4858], ["Ca", 0.9437, 0.7881, 0.8221], ["Ca", 0.1667, 0.1985, 0.8614], ["O", 0.2475, 0.0695, 0.402], ["Zr", 0.8058, 0.7162, 0.3604], ["Zr", 0.1152, 0.0283, 0.2871], ["O", 0.6397, 0.4812, 0.6007], ["O", 0.7344, 0.1707, 0.8592], ["Ca", 0.0526, 0.5393, 0.7737], ["O", 0.9228, 0.4545, 0.0332], ["Ca", 0.9217, 0.0852, 0.8154], ["Ca", 0.1682, 0.9184, 0.7534], ["O", 0.5348, 0.0003, 0.7929], ["Ca", 0.4218, 0.1555, 0.3888], ["O", 0.349, 0.276, 0.5367], ["Ca", 0.0964, 0.9537, 0.0324], ["O", 0.7549, 0.897, 0.3786], ["O", 0.068, 0.5664, 0.2138], ["O", 0.7801, 0.1898, 0.3026], ["O", 0.9696, 0.7187, 0.4071], ["Ca", 0.0253, 0.7265, 0.5846], ["O", 0.4922, 0.4974, 0.4152], ["O", 0.8736, 0.3879, 0.7593], ["Ca", 0.2038, 0.1615, 0.5574], ["O", 0.8302, 0.3124, 0.5097], ["O", 0.3482, 0.8575, 0.8053], ["O", 0.8121, 0.0998, 0.6293], ["O", 0.8679, 0.632, 0.7285], ["Ca", 0.0616, 0.7632, 0.2521], ["O", 0.1237, 0.7172, 0.747], ["O", 0.989, 0.0876, 0.3893], ["Ca", 0.5452, 0.2549, 0.8935], ["O", 0.4681, 0.3442, 0.037], ["O", 0.3998, 0.5798, 0.8904], ["Ca", 0.4537, 0.143, 0.6739], ["O", 0.7624, 0.8941, 0.8094], ["O", 0.3319, 0.0134, 0.6019], ["O", 0.2366, 0.0372, 0.9457], ["Ca", 0.6746, 0.0168, 0.9259], ["O", 0.5948, 0.0215, 0.5378], ["Zr", 0.276, 0.912, 0.4712], ["Ca", 0.7208, 0.2936, 0.6972], ["O", 0.6611, 0.657, 0.9164]]}, "run_times": ["r²SCAN and HSE06 on the channel's crystal in our DFT code (4 atoms): 11 s on 16 vCPUs (Intel Xeon).", "melt, quench and vibrations of the glass with PET-MAD, 6 runs (110 atoms): 1,122 to 1,325 s each on 4 vCPUs (Intel Xeon).", "r²SCAN relaxation of the glass in our DFT code, 6 runs (110 atoms): 124 to 864 s each on 16 vCPUs (AMD EPYC, Intel Xeon).", "levels of the glass in our DFT code, once with HSE06 and twice with dielectric-dependent PBE0, 6 runs (110 atoms): 253 to 514 s each on 16 vCPUs (AMD EPYC, Intel Xeon).", "melt and quench of the insulator on the channel with PET-MAD, 10 runs (287 atoms): 592 to 1,613 s each on 16 vCPUs (AMD EPYC, Intel Xeon).", "r²SCAN relaxation of the stack in our DFT code, 10 runs (377 atoms): 356 to 778 s each on 16 vCPUs (AMD EPYC, Intel Xeon)."]}